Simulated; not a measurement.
{"material": "amorphous Ge₁₇Sb₁₁Te₇₂", "nominal_atomic_percent": {"Ge": 17.0, "Sb": 11.0, "Te": 72.0}, "how_its_cells_were_made": "A learned potential (a NEP) cooled 6 melts of about 100 atoms (starting temperature 1200 K) at 0.7 to 2.1 K/ps, under 0.3 GPa, and another, PET-MAD, annealed them. VASP, in r²SCAN+rVV10 without spin, then relaxed each glass's atoms and volume at 0 K. The melts were cooled under a load, which was chosen to bring six trial glasses near their measured densities. So fast a quench leaves more disorder than a real glass has, and the composition may really crystallise or unmix.", "cell": "Number 1 of 4. One cell's values scatter about the glass's.", "atoms_in_the_cell": {"Ge": 17, "Sb": 10, "Te": 70}, "structure": {"method": "A learned potential's quench, last relaxed in r²SCAN+rVV10 by our DFT code.", "cubic_cell_side_angstrom": 15.036, "positions_angstrom": {"Ge": [[3.5, 9.97, 4.48], [14.2, 9.8, 6.23], [5.33, 14.01, 4.8], [13.51, 2.8, 3.05], [2.79, 2.13, 11.51], [8.51, 7.14, 14.69], [12.53, 13.39, 5.15], [2.24, 13.85, 11.54], [1.1, 5.57, 10.95], [11.19, 12.12, 12.63], [7.6, 7.7, 7.18], [11.13, 0.41, 4.4], [4.74, 7.57, 1.27], [8.21, 13.11, 4.46], [7.3, 12.72, 11.89], [6.85, 6.89, 3.07], [9.22, 9.54, 10.85]], "Sb": [[8.93, 5.52, 10.71], [10.31, 13.15, 8.41], [1.14, 10.25, 12.92], [3.37, 12.63, 7.95], [12.12, 5.04, 8.9], [14.02, 2.06, 11.2], [12.45, 6.79, 2.11], [3.18, 5.54, 3.85], [5.2, 5.28, 12.5], [2.45, 1.96, 5.86]], "Te": [[6.29, 0.41, 0.79], [2.6, 6.21, 0.1], [10.14, 7.61, 12.71], [0.93, 3.51, 12.82], [7.2, 11.45, 9.62], [12.77, 11.69, 14.67], [10.48, 4.9, 2.77], [11.49, 14.68, 12.08], [1.03, 9.15, 10.28], [8.86, 11.57, 13.61], [4.12, 3.85, 14.89], [8.03, 3.57, 8.66], [2.61, 2.31, 3.03], [11.79, 2.28, 1.13], [5.56, 4.04, 3.16], [13.87, 6.71, 11.95], [5.57, 6.4, 8.28], [9.31, 0.44, 13.55], [13.04, 5.01, 14.0], [3.74, 0.29, 13.13], [2.73, 7.37, 12.51], [0.37, 14.82, 14.99], [11.67, 10.68, 10.54], [3.37, 9.95, 1.59], [6.6, 7.26, 10.66], [14.09, 7.74, 8.03], [14.22, 12.07, 3.6], [4.11, 9.89, 7.55], [6.99, 3.88, 5.62], [7.66, 3.85, 12.71], [8.93, 4.62, 0.29], [1.8, 0.6, 9.59], [0.26, 0.79, 2.76], [12.18, 10.45, 2.73], [12.64, 2.37, 5.47], [9.27, 15.0, 6.31], [6.08, 13.72, 8.26], [12.73, 14.68, 0.83], [14.69, 5.07, 2.64], [2.74, 13.25, 5.24], [11.69, 3.48, 12.07], [0.31, 11.39, 8.33], [11.26, 11.43, 6.44], [8.63, 6.24, 5.22], [13.07, 5.76, 6.28], [7.58, 0.22, 11.44], [5.87, 11.54, 2.31], [12.71, 14.6, 8.96], [4.92, 7.56, 4.84], [10.07, 12.83, 2.43], [2.58, 4.72, 6.47], [3.63, 11.57, 11.23], [8.47, 0.24, 2.59], [14.49, 13.98, 6.91], [1.2, 8.39, 4.69], [5.18, 1.32, 6.26], [6.7, 10.12, 6.44], [0.54, 8.73, 1.97], [4.32, 14.1, 2.21], [9.68, 8.89, 1.2], [10.62, 2.59, 8.68], [5.18, 12.16, 13.39], [12.05, 8.23, 4.61], [6.17, 8.15, 14.12], [9.81, 8.06, 8.54], [14.51, 3.5, 8.84], [4.44, 3.63, 10.23], [14.98, 13.0, 12.55], [13.7, 9.12, 13.88], [7.92, 9.48, 3.27]]}}, "density": {"method": "The volume that VASP's r²SCAN+rVV10 gave after the learned potential's quench.", "known_error": "It was about 4% under the measured density in 32 chalcogenide glasses and films.", "g_per_cm3": 5.56}, "thermal_conductivity": {"method": "Calculated by the harmonic theory of Allen and Feldman, in r²SCAN+rVV10 without spin, by our plane-wave PAW DFT code. That relaxed the cell's atoms again at its volume, to 0.003 eV/Å, and found its force constants by perturbation theory, at 300 eV and Γ. They were interpolated to 4×4×4 wavevectors, with the long-ranged forces of the Born charges. A mode's diffusivity sums its couplings to the others by the heat flux, and we gave that sum's delta function a Gaussian's standard deviation of 0.28 meV, which is four spacings of the lower half of the modes. The modes have Bose–Einstein statistics, and the structure is frozen at every temperature. Anharmonicity, the long free paths of sound waves, any electrons' heat and a film's interfaces are left out.", "known_error": "It usually reads low, and it failed its check on changes. For about 35 chalcogenide glasses and films at room temperature, it gave a median of about 0.75 of the measured value, and 0.6 to 1.15 for eight in ten. Most bulk selenides read about 0.7, as did Ge₂Sb₂Te₅, the best-measured film, while one laboratory's films and two Te-rich glasses mostly read high. It followed the changes among bulk Ge–Ga–Se glasses, but among like tellurides it did worse than assuming none. Other temperatures are unchecked, and many such glasses soften or crystallise below 600 K.", "at_300_k_w_per_m_k": 0.133, "along_x_y_and_z_at_300_k_w_per_m_k": [0.13, 0.142, 0.127], "by_temperature_w_per_m_k": {"100 K": 0.125, "150 K": 0.13, "200 K": 0.132, "250 K": 0.132, "300 K": 0.133, "400 K": 0.133, "500 K": 0.134, "600 K": 0.134}}, "dielectric_response": {"method": "Perturbation theory in r²SCAN+rVV10 by our DFT code, on one shifted k-point, with the ions' part from the harmonic modes at Γ. One soft mode can dominate that part in a cell.", "known_error": "These weren't checked against measurements, and defect levels in a quenched cell's gap can inflate them. In 99 chalcogenide cells the electronic constant was a median 6% above that of a method in VASP, and the static one 9%. In this cell, the program warned that the k-points may be too few for this response.", "electronic_dielectric_constant": 17.5, "static_dielectric_constant": 39.7, "mean_born_charges_e": {"Ge": 2.21, "Sb": 3.17, "Te": -0.99}}, "notes_on_the_results": {"remarks": ["2 of the 6 melts showed Bragg peaks at first, and ended amorphous only when cooled again, faster.", "2 of the 6 melts ended with crystallites or stacked layers, and are left out."]}, "run_times": ["r²SCAN+rVV10 relaxation, perturbation theory with a field and Allen–Feldman sums in our DFT code (97 atoms): 2,596 s on 16 vCPUs (AMD EPYC)."]}